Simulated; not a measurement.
{"formula": "Ba2VSi2O8", "space_group": "P4bm", "property": "surface energy and band edges", "of": {"face": "(2 0 1)", "terminations": ["O (out of SiO2), with O at 1.43 Å beneath it as cut", "O, with O at 0.35 Å, SiO (out of SiO2) at 0.94 Å and Ba at 1.26 Å beneath it as cut"]}, "method": {"name": "r²SCAN+U (U = 1 eV on V) on a slab", "program": "dft"}, "notes": ["Those differ slightly, which adds to the error of any difference between the runs, and can by itself fail a check.", "The cut isn't flat, but goes round some atoms.", "The cut breaks 14.0 Ba–O (2.66 to 2.97 Å) and 3.5 V–O (1.96 Å) bonds per nm², besides 3.5 Ba–O (3.37 Å) contacts, for the two new faces together.", "The slab's two sides differ, so its energy and stress are their means, and any pair of numbers is in the order of the terminations.", "With a U, the d or f electrons at a face may have several states, and no other was sought.", "The slab is bare and stoichiometric. A learned potential (PET-OMat) chose its cut.", "The remaining notes are on the crystal's structure and ground state.", "r²SCAN+U can choose the wrong magnetic order, or give one to a crystal that really has none.", "A U can give moments to a compound with one d electron that really has none, as it does the metal SrVO₃, and VO₂, whose ions really pair."], "caution": "Some of these results are doubtful; see the notes after them.", "values": {"mean_surface_energy_J_per_m2": null, "ionisation_energy_eV": null, "electron_affinity_eV": null}, "structure": {"cell": {"a": 8.506, "c": 5.229}, "sites": [["Ba", "4c", 0.1717, 0.6717, 0], ["V", "2a", 0, 0, 0.461], ["Si", "4c", 0.3704, 0.8704, 0.4778], ["O", "2a", 0, 0, 0.7722], ["O", "2b", 0.5, 0, 0.3656], ["O", "4c", 0.3714, 0.8714, 0.7826], ["O", "8d", 0.0775, 0.2055, 0.3456]], "relaxed_in": "r²SCAN+U (U = 1 eV on V)", "starting_structure": "a measured one from the Crystallography Open Database", "slab": {"atoms": 156, "thickness_A": 19.8, "surface_cell": {"a": 8.51, "b": 13.48, "gamma": 90.0}}}, "ground_state": {"method": "r²SCAN+U", "program": "dft", "energy_above_hull_meV_per_atom": 0, "magnetic_order": "antiferromagnetic", "kind_of_order_is_decided_in_this_method": false}, "notes_on_the_results": {"notes": ["As cut, the slab has an electric field inside, from a polar cut or from charge that passes between its sides, and it wasn't relaxed. Another termination of this face needn't have one. Such a field tilts a slab's levels, and makes its energy depend on its thickness. So its figures are unreliable, and none is given as a value.", "The remaining notes are on the crystal's structure and ground state.", "The magnetic order is undecided, since the lowest states are too close to rank with confidence.", "The gap depends on the order: in r²SCAN+U and on the same k-points, another state, with a net moment of 1.0 μB per formula unit, has a gap that is 0.10 eV narrower."], "on_the_method": {"known_error": "None applies, since it gives no value."}}, "run_times": {"this_property": ["The learned potential PET-OMat, first guess at the structure, which DFT may not use (26 atoms): 16 s on 4 vCPUs (AMD EPYC).", "The learned potential PET-OMat, screening and relaxations of candidate slabs, 5 runs: from 2.2 min (at most 96 atoms, 1 face) to 5.4 min (at most 96 atoms, 6 faces) on 16 vCPUs, summing to 18 min.", "r²SCAN+U single point, 12 runs (spin-polarised): from 17 s (26 atoms, 45 k-points) to 14 min (156 atoms, 6 k-points, cell with vacuum) on 16 vCPUs, summing to 35 min.", "r²SCAN+U single point, 2 runs (spin-polarised, cell with vacuum): 10 min (78 atoms, 49 k-points) and 28 min (156 atoms, 35 k-points) on 32 vCPUs.", "r²SCAN+U single point, 2 runs (26 atoms, spin-polarised): 33 s (36 k-points) and 35 s (32 k-points) on 4 vCPUs (AMD EPYC).", "r²SCAN+U relaxation in a fixed cell, 8 runs (spin-polarised): from 30 s (26 atoms, 32 k-points, 6 steps) to 11 min (26 atoms, 637 k-points, 6 steps) on 16 vCPUs (AMD EPYC), summing to 22 min.", "r²SCAN+U single point with band energies, 2 runs (78 atoms, spin-polarised, cell with vacuum): 4.1 min (8 k-points, bands at 22 k-points) and 5.5 min (12 k-points, bands at 29 k-points) on 16 vCPUs (AMD EPYC).", "r²SCAN+U single point with band energies (26 atoms, 36 k-points, bands at 1 k-point, spin-polarised): 39 s on 4 vCPUs (AMD EPYC).", "HSE06 single point with band energies (26 atoms, 36 k-points, bands at 5 k-points, spin-polarised): 63 s on 16 vCPUs (AMD EPYC).", "HSE06 single point (52 atoms, 3 k-points, spin-polarised, cell with vacuum): 25 min on 16 vCPUs (AMD EPYC).", "r²SCAN+U relaxation in a fixed cell, 2 runs (52 atoms, spin-polarised, cell with vacuum): 14 min (4 k-points, 8 steps) and 37 min (25 k-points, 5 steps) on 16 vCPUs (AMD EPYC).", "r²SCAN+U relaxation in a fixed cell (78 atoms, 25 k-points, spin-polarised, cell with vacuum, 15 steps): 1.8 h on 32 vCPUs (AMD EPYC).", "r²SCAN+U single point, 2 runs (49 k-points, spin-polarised, cell with vacuum): 8.7 min (52 atoms) and 60 min (78 atoms) on 32 vCPUs (AMD EPYC).", "r²SCAN+U single point (52 atoms, 9 k-points, spin-polarised, cell with vacuum): 2.8 min on 16 vCPUs (AMD EPYC).", "HSE06 single point, unfinished (52 atoms, 9 k-points, spin-polarised, cell with vacuum): 13 h on 16 vCPUs (AMD EPYC).", "Together these used 356 vCPU-hours.", "These runs were for 4 cuts of its faces together."]}}